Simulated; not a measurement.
{"formula": "Mg2Al2Se5", "space_group": "P-3m1", "property": "point defect", "of": {"defect": "N on Se's site", "site": ["Se", "2d", "1/3", "2/3", 0.3956]}, "method": {"name": "HSE06 supercell at one k-point, with the atoms held where r²SCAN+rVV10 left them after a search in PBEsol, and corrected for its size", "program": "VASP 6.6.1, with our DFT code for the band gap and the permittivities, and pydefect 0.10.1 for the correction"}, "notes": ["Only the nearest neighbours are listed, so longer bonds may be left out.", "The remaining notes are on the crystal's structure and ground state.", "The gap in r²SCAN+rVV10 is typically 20 to 30% too narrow, by our tests."], "caution": "Some of these results are doubtful; see the notes after them.", "structure": {"cell": {"a": 3.873, "c": 16.034}, "sites": [["Mg", "2d", "1/3", "2/3", 0.099], ["Al", "2d", "1/3", "2/3", 0.67], ["Se", "1a", 0, 0, 0], ["Se", "2d", "1/3", "2/3", 0.3956], ["Se", "2d", "1/3", "2/3", 0.8126]], "relaxed_in": "r²SCAN+rVV10", "starting_structure": "a calculated one from the Materials Project"}, "values": {"host_band_gap_eV": 2.13, "stable_charges": [0, -1], "further_charges_may_be_stable": true, "transition_levels": [{"charges": "0/-1", "above_valence_band_eV": null, "below_conduction_band_eV": null}]}, "ground_state": {"method": "r²SCAN+rVV10", "program": "our DFT code", "energy_above_hull_meV_per_atom": 17, "magnetic_order": "none"}, "notes_on_the_results": {"notes": ["Charges from +1 to −1 were calculated, in a supercell of 63 atoms whose images lie 10.2 Å apart. There, at one mean-value k-point, away from Γ, VASP relaxed twelve defect structures with PBEsol, and then, with r²SCAN+rVV10, the best at each charge that the defect held. A relaxation stops, often at its first step in the second functional, once it is predicted to gain under 4 meV more in the first or 8 meV in the second, and that gain is counted. One that runs out of steps may have up to 50 meV left. The size correction (after Kumagai and Oba) uses a static permittivity of 7.3 to 10.5 by axis. Of three sites it is on the one that is lowest at a charge of −1, by 0.35 and 2.05 eV in PBEsol. Its other charges were started only there, and on another site its levels may differ.", "VASP then ran HSE06 on two of the defect's structures and on the perfect cell, with the atoms held. Those are the states that were stable in r²SCAN or might become so, and the hybrid hasn't tested any other charge. The valence-band top is the perfect cell's highest level, moved by r²SCAN's step from its k-point to the true top, and the gap of 2.1 eV is HSE06's by our DFT code.", "As the Fermi level rises through the gap, the defect's charge goes from 0 to −1. (0/−1) isn't settled: at a charge of 0, no state was found that holds its hole, but with a calculated band mass of 2 free-electron masses that would be bound too tightly for a hydrogen-like model. It isn't known whether the defect can turn positive.", "Counting from the valence-band top, the study from r²SCAN+rVV10's energies, in the same gap, has (0/−1) not settled.", "At a charge of −1, it has 3 Al at 1.86 Å, where Se had 3 Al at 2.47 Å, and lies 0.6 Å off the site.", "In HSE06 some of the charge is in a band at a charge of 0, so that state is left out.", "These further numbers aren't settled. A state at a charge of 0 isn't counted, since some of the charge is in a band. If it is counted, then by HSE06's own states, at 0 and −1, (0/−1) lies 0.20 eV above the valence-band top. The energy of so spread a hole depends on the cell. At its one k-point, the perfect crystal's highest filled level lies 0.04 eV below the valence-band top, and the hole gains up to 0.09 eV by exchange with itself."], "on_the_method": {"known_error": "Only two deep acceptors' levels were checked, which were 0.06 and 0.13 eV deeper than measured."}}, "run_times": {"this_property": ["Our DFT code, r²SCAN single point, 2 runs (9 atoms): 9 s (72 k-points) and 9 s (225 k-points) on 4 vCPUs (AMD EPYC).", "Our DFT code, r²SCAN single point with band energies, 2 runs (9 atoms, 72 k-points): 9 s (bands at 3 k-points) and 12 s (bands at 55 k-points) on 4 vCPUs (AMD EPYC).", "Our DFT code, HSE06 single point with band energies (9 atoms, 72 k-points, bands at 1 k-point): 37 s on 16 vCPUs (AMD EPYC).", "Our DFT code, r²SCAN single point with band energies (9 atoms, 144 k-points, bands at 4 k-points): 7 s on 4 vCPUs (AMD EPYC).", "Our DFT code, r²SCAN DFPT Γ-point phonons, permittivity and Born charges with their ground state (9 atoms, 98 k-points, 300-point k-mesh for the density and further k-points of its own for the field's response): 44 s on 16 vCPUs (AMD EPYC).", "pydefect, finite-size charge corrections, 12 runs: 3 to 4 s each on 4 vCPUs (AMD EPYC), summing to 47 s.", "Its runs, timed or not, include those on the perfect crystal, and the semilocal search for the defect's structures."]}}